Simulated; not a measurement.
{"fragment": "Si(CH3)(CHCH2)", "formula": "SiC3H6", "face": "Cu(111)", "about": "Part of a network of reactions for the thermal atomic layer deposition of Cu on itself. The slab was cut from the crystal at rev-vdW-DF2's lattice (a = 3.608 Å), and is 6.2 Å thick, with its lowest 50% of atoms held. In rev-vdW-DF2's tests of this slab with Cl, CO and an adatom, a finer k-mesh than the energies' moved an energy of adsorption by up to 0.02 eV (1.4%), a wider cell (where the site was the same) by 0.03 eV (2.2%), and more held layers by 0.04 eV (3.0%), where the percentages are of those energies' mean size.", "method": "Plane-wave PAW DFT. rev-vdW-DF2 made the structures and vibrations, from starts that learned potentials proposed, and r²SCAN+rVV10, optB88-vdW and RPBE are single points on those structures. optB88-vdW is close kin to rev-vdW-DF2, so their agreement shows little, and RPBE has no dispersion, so it binds large fragments too weakly. A star marks what is adsorbed. Each fragment is alone in its cell on a clean face, where a film that grows is crowded and rough. Energies are electronic, with no zero-point energy unless they say so. The slab is Cu64, with its lowest 32 atoms held, in a cell of 0.90 nm² by 25 Å, with a dipole correction. Its k-mesh is 2×2 shifted for structures and 4×4 shifted for energies, which are extrapolated from a Gaussian smearing of 0.2 eV. Each energy had a search for lower electronic states. rev-vdW-DF2's also tested for a magnet, and the other methods have spin only where it found one. Free molecules and solids were relaxed in rev-vdW-DF2 too, in cells and meshes of their own, and each method has one cutoff for them and the slab. Atoms count as bonded within 1.22 times the sum of their covalent radii plus 0.1 Å, and hollows of different stacking aren't told apart. Wavenumbers are with the slab held still, so by the reduced mass the stretch of a bond to one of its atoms is too low, by up to about half where that atom is much the lighter.", "search": "The learned potential PET-MAD relaxed 112 starts, which were made by docking it at random sites. It then tried 64 changes to the lowest. Another learned potential relaxed 144 more starts. DFT relaxed 5 of the proposed structures.", "known_errors": ["Against 9 binding energies of H, O and small molecules on Ru, Rh and Ir, derived from measurements, the mean absolute error was 0.33 eV (29% of the mean size) in rev-vdW-DF2, 0.49 (43%) in r²SCAN+rVV10, 0.33 (29%) in optB88-vdW and 0.29 (25%) in RPBE. In rev-vdW-DF2, all of them were too strong. RPBE's error is mostly that of NH₃ and two alkanes, which it binds too weakly or not at all. In rev-vdW-DF2, 7 differences between them of over 0.2 eV (0.61 on average) were 25% off, and 100% had the right sign. So rev-vdW-DF2 missed our pass mark (0.2 eV and 25%, with differences under 50% off and 85% right in sign). Trends between faces are barely tested. No measured case had a halogen, a precursor or a large ligand, or was on Mo or a compound.", "A random 75 early fragments were searched again, about three times as hard and from another seed. In rev-vdW-DF2 that found a state over 0.1 eV lower (3% of a mean formation energy) in 6 of them, by at most 0.8 eV. The larger ones among them had had about 50 to 65 starts on PET-MAD, where later ones have 112."], "formation_energy_eV": {"reaction": "3 CH4(g) + SiH4(g) → Si(CH3)(CHCH2)* + 5 H2(g)", "rev-vdW-DF2": 2.2, "r²SCAN+rVV10": 2.2, "optB88-vdW": 2.23, "RPBE": 3.45, "range": "1.25 eV, 50% of their mean size (0.03 eV without RPBE)", "signs": "agree"}, "in_rev-vdW-DF2": {"bonded": "C to 1 Cu (×2); Si to 3 Cu", "bonds_to_the_slab_Å": {"C1–Cu(s)": [2.26], "C4–Cu(s)": [2.26], "Si6–Cu(s)": [2.29, 2.34, 2.6]}, "own_bonds_Å": {"C1–C4": 1.38, "C4–Si6": 1.9, "Si6–C7": 1.89}, "bader_charge_e": 0.17, "bader_charges_e": {"C1": -0.12, "C4": -0.73, "Si6": 1.53, "C7": -0.71}, "work_function_eV": {"clean": 5.02, "with_it": 4.24}, "d_band_centre_of_the_bonded_atoms_when_clean_eV": -2.44, "largest_move_of_a_slab_atom_Å": 0.2, "wavenumbers_cm-1": "47 60 82 124 132 160 183 249 295 341 586 613 686 701 780 873 915 960 1207 1215 1314 1387 1396 1458 2926 2989 2991 3002 3030 3078", "poses_and_their_eV_above_it_on_the_structures_mesh": [["C to 1 Cu (×2); Si to 3 Cu", 0.0], ["C to 1 Cu (×2); Si to 3 Cu", 0.02], ["Si to 3 Cu", 0.17]], "structure_Å": "C1 0.00 0.00 2.34; H2 1.00 -0.27 2.68; H3 -0.72 -0.82 2.27; C4 -0.42 1.32 2.34; H5 0.31 2.07 2.67; Si6 -2.13 1.95 1.83; C7 -2.96 2.66 3.36; H8 -3.91 3.15 3.11; H9 -3.15 1.86 4.09; H10 -2.30 3.41 3.83; Cu(s) 0.06 0.72 0.20; Cu(s) -2.61 0.65 0.00; Cu(s) -3.74 2.91 0.03; Cu(s) -1.21 3.02 -0.04"}, "run_times": ["a search for a fragment's poses with the learned potential PET-MAD (74 atoms): 626 s on 16 vCPUs (Intel Xeon).", "relaxations with a learned potential, and not DFT (74 atoms): 25 s on one shared H100.", "rev-vdW-DF2 relaxation of a slab, 6 runs (64 to 74 atoms): 33 to 559 s each on 16 vCPUs (AMD EPYC, Intel Xeon).", "rev-vdW-DF2 single point on a slab, with a search for lower electronic states, 3 runs (64 to 74 atoms): 22 to 346 s each on 16 vCPUs (AMD EPYC).", "r²SCAN+rVV10 single point on a slab, with a search for lower electronic states, 2 runs (64 to 74 atoms): 210 to 216 s each on 16 vCPUs (AMD EPYC).", "optB88-vdW single point on a slab, with a search for lower electronic states, 2 runs (64 to 74 atoms): 73 to 127 s each on 16 vCPUs (AMD EPYC, Intel Xeon).", "RPBE single point on a slab, with a search for lower electronic states, 2 runs (64 to 74 atoms): 50 to 94 s each on 16 vCPUs (AMD EPYC, Intel Xeon).", "rev-vdW-DF2 force constants of an adsorbate by finite differences in the DFT code, 2 runs (74 atoms): 435 to 437 s each on 16 vCPUs (AMD EPYC)."]}